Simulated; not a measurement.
{"formula": "La2MnTiS6", "space_group": "P2_1/c", "property": "orbital make-up of the electronic states", "method": {"name": "r²SCAN, with Löwdin's projections of the states", "program": "our DFT code", "known_error": "In our tests on 61 crystals, our DFT code and VASP agreed within 0.05 eV on a centre and 1 point on a share nine times in ten, but another choice of orbitals often changes a share by 10 to 60% of itself, and typically moves a centre by 0.1 eV, or by 0.3 for an early metal's d and 0.7 for a metal's p."}, "notes": ["Our DFT code projects the states on free atoms' orbitals, made orthogonal by Löwdin's method, and our own script averages over energy, so counts and shares are approximate.", "A shell's centre is the mean energy of the middle 80% of its filled states, over all its element's atoms, and its marks are the means around their 10% and 90% points. Its count includes its share of the bonds, so a formally empty shell has one too.", "The shares of the highest filled and the lowest empty state are means over any states that are degenerate with them. Those within 0.3 eV can differ, since a flatter band nearby can outweigh that state.", "The rest of the states lies in shells that aren't named, such as most elements' outer s, or in no orbital, as between the atoms. Most metals' empty p shells aren't projected on, so their neighbours' counts and shares take in part of that weight.", "The d shell of La is wide enough to take in part of the neighbours' states, so its weight in the filled states can be too high.", "The f shell of La is empty in the free atom, so its count is mixed in from other states, and its weight in the filled states depends much on the projection.", "r²SCAN puts the empty f levels of La too low, so their share of the lowest empty states can be too high.", "The remaining notes are on the crystal's structure and ground state.", "r²SCAN can choose the wrong magnetic order, or give one to a crystal that really has none."], "caution": "The crystal's structure or ground state is in some doubt; see the notes after the results.", "structure": {"cell": {"a": 6.456, "b": 7.115, "c": 11.352, "beta": 124.31}, "sites": [["La", "4e", 0.2149, 0.0964, 0.7488], ["Mn", "2a", 0, 0, 0], ["Ti", "2d", 0.5, 0, 0.5], ["S", "4e", 0.1386, 0.1827, 0.4495], ["S", "4e", 0.2716, 0.6971, 0.448], ["S", "4e", 0.3586, 0.0215, 0.2532]], "relaxed_in": "r²SCAN", "starting_structure": "a calculated one from the Alexandria database"}, "values": {"filled_shells": {"La 5d": {"electrons_per_atom": 1.7, "centre_eV": null, "lower_mark_eV": null, "upper_mark_eV": -1.5}, "La 4f": {"electrons_per_atom": 0.2, "centre_eV": -1.94, "lower_mark_eV": -3.7, "upper_mark_eV": -0.8}, "Mn 3d": {"electrons_per_atom": 5.3, "centre_eV": -2.83, "lower_mark_eV": -4.2, "upper_mark_eV": -0.8}, "Ti 3d": {"electrons_per_atom": 2.6, "centre_eV": null, "lower_mark_eV": null, "upper_mark_eV": -1.2}, "S 3p": {"electrons_per_atom": 4.8, "centre_eV": -2.74, "lower_mark_eV": -4.5, "upper_mark_eV": -1.1}}, "shares_within_0.3_eV_of_the_valence_band_top_percent": {"S 3p": 55, "Mn 3d": 27, "Ti 3d": 9, "La 5d": 3, "La 4f": 1, "the rest": 5}, "shares_within_0.3_eV_of_the_conduction_band_bottom_percent": {"Ti 3d": 73, "S 3p": 11, "La 5d": 5, "Mn 3d": 3, "La 4f": 3, "the rest": 4}, "shares_of_the_highest_filled_state_percent": {"S 3p": 58, "Mn 3d": 28, "Ti 3d": 5, "La 5d": 3, "La 4f": 2, "the rest": 5}, "shares_of_the_lowest_empty_state_percent": {"Ti 3d": 71, "S 3p": 10, "Mn 3d": 6, "La 4f": 5, "La 5d": 2, "the rest": 5}}, "ground_state": {"method": "r²SCAN", "program": "our DFT code", "energy_above_hull_meV_per_atom": 0, "magnetic_order": "antiferromagnetic"}, "notes_on_the_results": {"notes": ["Part of La 5d lies far down, among the s bands, which pull its lower mark down to −12.4 eV, and can pull its centre too, which comes out at −4.21 eV, so neither is given as a value.", "Part of Ti 3d lies far down, among the s bands, which pull its lower mark down to −7.6 eV, and can pull its centre too, which comes out at −3.18 eV, so neither is given as a value.", "Energies are from the valence-band top, and states are counted down to −12 eV, or −17 for La 5d, Ti 3d and S 3p. A shell may have gaps between its marks, so its centre is a mean and needn't be a level. Weight in a distant band can pull a mark far out, and the centre too.", "The remaining notes are on the crystal's structure and ground state.", "Without a U, the gap in r²SCAN of a compound with moments on an open d shell can be several times too narrow."]}, "run_times": {"this_property": ["Our DFT code, r²SCAN single point with density of states (40 atoms, 45 k-points, 225-point k-mesh for the density of states, spin-polarised): 4.6 min on 16 vCPUs (AMD EPYC)."]}}